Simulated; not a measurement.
{"formula": "NdMg2", "space_group": "Fd-3m", "property": "electric field gradients and quadrupole couplings", "method": {"name": "r²SCAN", "program": "our DFT code", "known_error": "In our tests on 74 crystals, 83 quadrupole couplings of various elements lay typically 10% from the measured ones, and within 25% four times in five, though small ones can be far off."}, "notes": ["The gradients are for atoms at rest. Vzz is the tensor's principal value of largest size. A coupling is the size of eQVzz/h, for the isotope's tabulated quadrupole moment Q (Stone, IAEA, INDC(NDS)-0833, 2021).", "In our tests on five metals of lanthanides with 4f in the core, each relaxed in both codes, our DFT code's and VASP's gradients at atoms other than the lanthanide and Pt differed by up to a quarter, and small ones and their asymmetries by more.", "Any hyperfine field from the 4f moments of Nd is left out.", "The remaining notes are on the crystal's structure and ground state.", "Nd is calculated as trivalent, with its 4f electrons held in the core, so their moment and levels are left out. Its PAW file is pslibrary's, regenerated with an added f projector that was set by agreement with VASP."], "values": {"sites": {"Nd": {"Vzz_1e21_V_per_m2": 0.0}, "Mg": {"Vzz_1e21_V_per_m2": 0.74, "asymmetry": 0.0, "Vzz_axis": "along ⟨111⟩", "isotope": "25Mg", "quadrupole_coupling_size_MHz": 3.54, "highest_NQR_line_MHz": 1.06}}}, "structure": {"origin_choice": 2, "cell": {"a": 8.677}, "sites": [["Nd", "8a", 0.125, 0.125, 0.125], ["Mg", "16d", 0.5, 0.5, 0.5]], "relaxed_in": "r²SCAN", "starting_structure": "a measured one from the Crystallography Open Database"}, "ground_state": {"method": "r²SCAN", "program": "our DFT code", "energy_above_hull_meV_per_atom": 8, "magnetic_order_without_4f_moments": "none"}, "notes_on_the_results": {"notes": ["Among the atoms of Mg, Vzz lies along 4 different directions."]}, "run_times": {"this_property": ["Our DFT code, r²SCAN single point with electric field gradients, 2 runs (6 atoms): 7 s (11×11×11 k-mesh) and 12 s (14×14×14 k-mesh) on 4 vCPUs (AMD EPYC)."]}}